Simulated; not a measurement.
{"formula": "CsHgFe2Cl8", "space_group": "C2", "property": "band gap", "method": {"name": "HSE06, without phonons or spin–orbit coupling", "program": "The DFT code, with its own PAW data", "known_error": "In our tests on 44 magnetic insulators of 3d metals, HSE06 missed the measured gap, mostly an edge of absorption, by 0.7 eV on average, and was usually too wide."}, "notes": ["HSE06 can hold up moments and open a false gap in a compound that is really a metal, as many with one d electron or a mixed valence are.", "HSE06 with spin–orbit coupling isn't set up here for magnets.", "Spin–orbit coupling, which is left out, may change this gap.", "The remaining notes are on the crystal's structure and ground state.", "r²SCAN+U+rVV10 can choose the wrong magnetic order, or give one to a crystal that really has none.", "With a U, an order of the d orbitals can distort a crystal far more than it really does."], "caution": "The crystal's structure or ground state is in some doubt; see the notes after the results.", "values": {"band_gap_eV": 0.31, "gap_type": null, "least_direct_gap_eV": null, "band_gap_with_spin_orbit_eV": null, "sizes_of_the_largest_moments_within_atomic_spheres_μB": {"Fe": 4.05, "Cl": 0.18}}, "structure": {"cell": {"a": 10.064, "b": 7.333, "c": 9.693, "beta": 102.47}, "sites": [["Cs", "2a", 0, 0, 0], ["Hg", "2b", 0, 0.0033, 0.5], ["Fe", "4c", 0.096, 0.4928, 0.2864], ["Cl", "4c", 0.0381, 0.7392, 0.7114], ["Cl", "4c", 0.046, 0.2507, 0.7108], ["Cl", "4c", 0.1745, 0.4761, 0.09], ["Cl", "4c", 0.2457, 0.4807, 0.4995]], "relaxed_in": "r²SCAN+U+rVV10 (U = 2.5 eV on Fe)", "starting_structure": "a calculated one from the Alexandria database"}, "ground_state": {"method": "r²SCAN+U+rVV10", "program": "dft", "energy_above_hull_meV_per_atom": 95, "band_gap_eV": 0.0, "band_gap_with_spin_orbit_eV": 0.0, "magnetic_order": "ferromagnetic", "kind_of_order_is_decided_in_this_method": false}, "notes_on_the_results": {"notes": ["By itself the majority spin has a gap of 3.39 eV, and the minority spin one of 0.31.", "The band edges were sought over the whole zone, but the least direct gap wasn't.", "HSE06's state is the lowest that the DFT code found in a search among other orbitals, spin states and valences, in the ground state's cell and magnetic order.", "It lies 3.8 meV per atom below the state that HSE06 reaches without a search, which has no gap.", "Atoms of Fe whose moments are alike in size in r²SCAN+U+rVV10, at about 3.71 μB, have from 3.56 to 4.05 μB in it.", "Its electrons have less symmetry than the structure, which wasn't relaxed in that state.", "A distortion would probably widen the gap.", "The search can miss a lower state, and doesn't try orders of the charges or orbitals that need a larger cell.", "The gap is from a k-mesh of 48 points, and changes by under 1% on one of 144.", "The remaining notes are on the crystal's structure and ground state.", "The crystal's relaxation began in space group C2/m with 12 atoms in the primitive cell, and didn't keep that symmetry.", "The magnetic order is undecided, since the lowest states are too close to rank with confidence.", "The ground state's Fermi level lies about 0.3 eV above a gap of about 1.1 eV, with 1 electron between them for every 12 atoms, and about 0.2 eV below a gap of about 1.2 eV, with 1 hole between them for every 12 atoms.", "The crystal comes out as a metal with its U, which suits insulators: a U favours moments, and an order of charges or orbitals that would open a gap can be missed."]}, "run_times": {"this_property": ["HSE06 single point (12 atoms, 48 k-points, spin-polarised): 2.5 min on 16 vCPUs (Intel Xeon).", "HSE06 search for a lower state of the electrons (12 atoms, 48 k-points, spin-polarised): 28 min on 16 vCPUs (Intel Xeon).", "HSE06 single point with a search for the band edges (12 atoms, 48 k-points, spin-polarised): 2.2 min on 16 vCPUs (Intel Xeon).", "HSE06 single point with a search for the band edges, on a denser k-mesh (12 atoms, 144 k-points, spin-polarised): 5.1 min on 16 vCPUs (Intel Xeon).", "Together these used 10 vCPU-hours."]}}